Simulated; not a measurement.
{"formula": "InP", "space_group": "F-43m", "property": "sound speeds, the Debye temperature, and rough estimates of the thermal conductivity", "method": {"name": "Christoffel's equation for sound, starting from the crystal as relaxed in SCAN", "program": "VASP 6.6.1", "run_in": "SCAN", "by_quantity": ["Debye temperature, longitudinal speed of sound, transverse speed of sound: SCAN, from the elastic constants"], "in_general": "The elastic constants, from strained cells in the ground state's own method, give the speeds and the Debye temperature. Cahill's model gives the conductivity of a glass, and Slack's formula a rough one for the crystal, with no scattering calculated and the anharmonicity guessed from Poisson's ratio. In our test on 51 measured crystals, with r²SCAN's elastic constants, Slack's was typically off by a factor of 2.6, either way. The ground state's own program gives the stresses. Our own scripts fit the elastic constants to them, and apply the published formulas."}, "structure": {"cell": {"a": 5.892}, "sites": [["In", "4a", 0, 0, 0], ["P", "4c", 0.25, 0.25, 0.25]], "relaxed_in": "SCAN", "starting_structure": "a measured one from the Crystallography Open Database"}, "values": {"longitudinal_sound_speed_of_a_polycrystal_in_km/s": 4.95, "shear_sound_speed_of_a_polycrystal_in_km/s": 2.73, "Debye_mean_of_the_sound_speeds_in_km/s": 3.01, "highest_sound_speed_in_any_direction_in_km/s": 5.29, "lowest_sound_speed_in_any_direction_in_km/s": 2.18, "acoustic_impedance_of_a_polycrystal_in_MRayl": 23.4, "Debye_temperature_from_the_elastic_constants_in_K": 304, "least_lattice_thermal_conductivity_at_300_K_by_Cahill's_model_in_W/(m_K)": 0.62, "lattice_thermal_conductivity_at_300_K_by_Slack's_formula_in_W/(m_K)": 14.4}, "notes_on_the_results": {"notes": ["Sound, from the elastic constants by VASP's SCAN: in a polycrystal 4.95 km/s lengthwise and 2.73 in shear, from a bulk modulus of 68.9 GPa, a shear modulus of 35.2 GPa and a density of 4.73 g/cm³. Its acoustic impedance is 23.4 MRayl.", "The three waves' speeds in km/s are 4.57, 3.17 and 3.17 along a. Over all directions they range from 2.18 to 5.29.", "Debye temperature: 304 K, from a mean speed of 3.01 km/s, which is over the single crystal's directions and weights the slowest waves most.", "Cahill's model gives 0.62 W/(m K) at 300 K for the conductivity that its lattice would have as a glass, which is roughly the least that it could have.", "Slack's formula gives 14 W/(m K) at 300 K, for 2 atoms in the primitive cell and a Grüneisen parameter of 1.66, which is only guessed from Poisson's ratio, 0.28. No scattering of phonons was calculated."]}, "run_times": {"this_calculation": ["The learned potential PET-OMat, finite-difference Hessian to precondition DFT's relaxation, 2 runs (2 atoms): 9 s each on 4 vCPUs (AMD EPYC).", "VASP, SCAN relaxation in a fixed cell for the elastic constants, 2 runs (2 atoms, 1,024 k-points, 2 steps): 61 to 71 s each on 16 vCPUs.", "Together these used 36 vCPU-minutes."]}}